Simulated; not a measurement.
{"fragment": "Ru(cyclo[CCHCHCHCH])", "formula": "RuC5H4", "face": "RuAl(100)", "about": "Part of a network of reactions for the thermal atomic layer deposition of RuAl on itself. The slab was cut from the crystal at rev-vdW-DF2's lattice (a = 2.993 Å), and is 8.8 Å thick, with its lowest 57% of atoms held and Al outermost. In rev-vdW-DF2 it had the lowest surface energy of 8 endings of 5 low-index faces that aren't polar, each in its smallest cell, at chemical potentials midway between those of the film's equilibria with its two neighbouring solids. In rev-vdW-DF2's tests of this slab with Cl, CO and an adatom, a finer k-mesh than the energies' moved an energy of adsorption by up to 0.02 eV (0.9%), a wider cell (where the site was the same) by 0.02 eV (0.9%), and more held layers by 0.02 eV (1.2%), where the percentages are of those energies' mean size.", "method": "Plane-wave PAW DFT. rev-vdW-DF2 made the structures and vibrations, from starts that learned potentials proposed, and r²SCAN+rVV10, optB88-vdW and RPBE are single points on those structures. optB88-vdW is close kin to rev-vdW-DF2, so their agreement shows little, and RPBE has no dispersion, so it binds large fragments too weakly. A star marks what is adsorbed. Each fragment is alone in its cell on a clean face, where a film that grows is crowded and rough. Energies are electronic, with no zero-point energy unless they say so. The slab is Al48Ru36, with its lowest 48 atoms held, in a cell of 1.07 nm² by 25 Å, with a dipole correction. Its k-mesh is 2×2 shifted for structures and 3×3 for energies, which are extrapolated from a Gaussian smearing of 0.2 eV. Each energy had a search for lower electronic states. rev-vdW-DF2's also tested for a magnet, and the other methods have spin only where it found one. Free molecules and solids were relaxed in rev-vdW-DF2 too, in cells and meshes of their own, and each method has one cutoff for them and the slab. Atoms count as bonded within 1.22 times the sum of their covalent radii plus 0.1 Å, and hollows of different stacking aren't told apart. Wavenumbers are with the slab held still, so by the reduced mass the stretch of a bond to one of its atoms is too low, by up to about half where that atom is much the lighter.", "search": "The learned potential PET-MAD relaxed 112 starts, which were made by docking it at random sites. It then tried 96 changes to the lowest. Another learned potential relaxed 144 more starts. DFT relaxed 3 of the proposed structures.", "known_errors": ["Against 9 binding energies of H, O and small molecules on Ru, Rh and Ir, derived from measurements, the mean absolute error was 0.33 eV (29% of the mean size) in rev-vdW-DF2, 0.49 (43%) in r²SCAN+rVV10, 0.33 (29%) in optB88-vdW and 0.29 (25%) in RPBE. In rev-vdW-DF2, all of them were too strong. RPBE's error is mostly that of NH₃ and two alkanes, which it binds too weakly or not at all. In rev-vdW-DF2, 7 differences between them of over 0.2 eV (0.61 on average) were 25% off, and 100% had the right sign. So rev-vdW-DF2 missed our pass mark (0.2 eV and 25%, with differences under 50% off and 85% right in sign). Trends between faces are barely tested. No measured case had a halogen, a precursor or a large ligand, or was on Mo or a compound.", "In all 26 whole reactions that were checked against tabulated enthalpies (of metal halides, carbonyls and RuO₄), all four methods put the way from the gaseous precursor to the film too far uphill, by a mean 1.6 to 1.9 eV a molecule (47% to 57% of the mean size). Their spread doesn't show this error, and how it's shared among the steps is unknown.", "A random 75 early fragments were searched again, about three times as hard and from another seed. In rev-vdW-DF2 that found a state over 0.1 eV lower (3% of a mean formation energy) in 6 of them, by at most 0.8 eV. The larger ones among them had had about 50 to 65 starts on PET-MAD, where later ones have 112."], "formation_energy_eV": {"reaction": "Ru(solid) + 5 CH4(g) → Ru(cyclo[CCHCHCHCH])* + 8 H2(g)", "rev-vdW-DF2": 5.98, "r²SCAN+rVV10": 6.87, "optB88-vdW": 5.89, "RPBE": 6.95, "range": "1.06 eV, 17% of their mean size (0.98 eV without RPBE)", "signs": "agree"}, "in_rev-vdW-DF2": {"bonded": "Ru to 4 Al and 1 Ru; C to 1 Al", "bonds_to_the_slab_Å": {"Ru1–Al(s)": [2.42, 2.46, 2.6, 2.74], "Ru1–Ru(s)": [2.89], "C2–Al(s)": [2.02]}, "own_bonds_Å": {"Ru1–C2": 2.19, "Ru1–C3": 2.18, "C2–C3": 1.46, "Ru1–C5": 2.25, "C3–C5": 1.44, "Ru1–C7": 2.26, "C5–C7": 1.43, "Ru1–C9": 2.22, "C2–C9": 1.45, "C7–C9": 1.44}, "bader_charge_e": -2.12, "bader_charges_e": {"Ru1": -1.11, "C2": -0.66, "C3": -0.14, "C5": -0.1, "C7": -0.11, "C9": -0.13}, "work_function_eV": {"clean": 3.36, "with_it": 3.76}, "d_band_centre_of_the_bonded_atoms_when_clean_eV": -1.24, "largest_move_of_a_slab_atom_Å": 0.28, "structure_Å": "Ru1 0.00 0.00 1.53; C2 -2.00 -0.54 2.26; C3 -1.00 -1.45 2.81; H4 -1.00 -2.53 2.67; C5 -0.07 -0.74 3.65; H6 0.76 -1.17 4.21; C7 -0.46 0.63 3.64; H8 0.03 1.44 4.19; C9 -1.64 0.75 2.83; H10 -2.20 1.67 2.67; Ru(s) -0.27 -0.23 -1.34; Al(s) -2.35 -0.65 0.28; Al(s) 0.19 -2.18 0.12; Al(s) -0.77 1.85 0.09; Al(s) 1.98 0.07 0.14"}, "run_times": ["a search for a fragment's poses with the learned potential PET-MAD (94 atoms): 674 s on 16 vCPUs (AMD EPYC).", "relaxations with a learned potential, and not DFT (94 atoms): 31 s on one shared H100.", "rev-vdW-DF2 relaxation of a slab, 4 runs (84 to 94 atoms): 28 to 210 s each on 16 vCPUs (AMD EPYC).", "rev-vdW-DF2 single point on a slab, with a search for lower electronic states, 3 runs (84 to 94 atoms): 19 to 387 s each on 16 vCPUs (AMD EPYC).", "r²SCAN+rVV10 single point on a slab, with a search for lower electronic states, 2 runs (84 to 94 atoms): 89 to 187 s each on 16 vCPUs (AMD EPYC).", "optB88-vdW single point on a slab, with a search for lower electronic states, 2 runs (84 to 94 atoms): 42 to 62 s each on 16 vCPUs (AMD EPYC).", "RPBE single point on a slab, with a search for lower electronic states, 2 runs (84 to 94 atoms): 21 to 42 s each on 16 vCPUs (AMD EPYC).", "rev-vdW-DF2 force constants of an adsorbate by finite differences in the DFT code, 2 runs (94 atoms): 519 to 557 s each on 16 vCPUs (AMD EPYC)."]}